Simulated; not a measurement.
{"formula": "Mg2RhBi", "space_group": "P4/mmm", "property": "orbital make-up of the electronic states", "method": {"name": "r²SCAN, with Löwdin's projections of the states", "program": "our DFT code", "known_error": "In our tests on 61 crystals, our DFT code and VASP agreed within 0.05 eV on a centre and 1 point on a share nine times in ten, but another choice of orbitals often changes a share by 10 to 60% of itself, and typically moves a centre by 0.1 eV, or by 0.3 for an early metal's d and 0.7 for a metal's p."}, "notes": ["Our DFT code projects the states on free atoms' orbitals, made orthogonal by Löwdin's method, and our own script averages over energy, so counts and shares are approximate.", "A shell's centre is the mean energy of the middle 80% of its filled states, over all its element's atoms, and its marks are the means around their 10% and 90% points. Its count includes its share of the bonds, so a formally empty shell has one too.", "Energies are from the Fermi level, and states are counted down to −12 eV, or −17 for Bi 6s and Bi 6p. A shell may have gaps between its marks, so its centre is a mean and needn't be a level. Weight in a distant band can pull a mark far out, and the centre too.", "Densities of states are of both spins, and are converged to about 5%, except beside narrow peaks and in dips. Those at the Fermi level are averaged over about 0.1 eV, so beside a steep edge they take in its tail.", "The rest of the states lies in shells that aren't named, such as most elements' outer s, or in no orbital, as between the atoms. Most metals' empty p shells aren't projected on, so their neighbours' counts and shares take in part of that weight.", "These states are calculated without spin–orbit coupling, which would split Bi 6p."], "structure": {"cell": {"a": 3.228, "c": 7.847}, "sites": [["Mg", "2g", 0, 0, 0.1824], ["Rh", "1c", 0.5, 0.5, 0], ["Bi", "1d", 0.5, 0.5, 0.5]], "relaxed_in": "r²SCAN", "starting_structure": "a calculated one from the Alexandria database"}, "values": {"filled_shells": {"Rh 4d": {"electrons_per_atom": 9.0, "centre_eV": -1.91, "lower_mark_eV": -3.2, "upper_mark_eV": -0.9}, "Bi 6s": {"electrons_per_atom": 1.9, "centre_eV": -11.05, "lower_mark_eV": -12.9, "upper_mark_eV": -5.5}, "Bi 6p": {"electrons_per_atom": 3.7, "centre_eV": -3.11, "lower_mark_eV": -6.6, "upper_mark_eV": -0.7}}, "states_at_the_fermi_level_per_eV_per_atom": 0.35, "mean_states_per_eV_per_atom_in_ranges_from_the_fermi_level": {"−1.5 to 0 eV": 0.81, "−0.3 to 0 eV": 0.35, "0 to 0.3 eV": 0.29, "0 to 1.5 eV": 0.31}, "shares_at_the_fermi_level_percent": {"Bi 6p": 39, "Rh 4d": 29, "Bi 6s": 2, "the rest": 30}, "states_at_the_fermi_level_per_eV_per_atom_of_its_element": {"Rh 4d": 0.4, "Bi 6s": 0.032, "Bi 6p": 0.54}}, "ground_state": {"method": "r²SCAN", "program": "our DFT code", "energy_above_hull_meV_per_atom": 94, "magnetic_order": "none"}, "notes_on_the_results": {"notes": ["Within 1.5 eV of the Fermi level the density of states, per eV and atom and averaged over about 0.1 eV, is highest (1.48) at −1.20 eV. It stays above half of that from −1.83 to −0.83 eV, which reaches beyond those 1.5 eV. Within 1.5 eV of the Fermi level it is lowest (0.25) at +0.75 eV."]}, "run_times": {"this_property": ["Our DFT code, r²SCAN single point with density of states (4 atoms, 605 k-points, 3,600-point k-mesh for the density of states): 18 s on 4 vCPUs (AMD EPYC)."]}}